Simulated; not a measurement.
{"material": "P6₃/mmc Co(10-10) on Fm-3m Co₂MnGa(100)", "family": "joints between two conductors", "design": {"substrate": "Co2MnGa", "film": "Co", "fit": 1}, "method": "One abrupt interface between two stoichiometric slabs in vacuum, at 0 K, with the film strained to the substrate. Indices are on the axes of each space group's standard setting. Each crystal was relaxed beforehand in r²SCAN+rVV10 in VASP. The learned potential PET-MAD ranked its faces and endings, and with D3 chose the arrangement, and but for magnetic metals and some other magnets set the film's thinning and inner displacements and each slab's far face, which DFT holds as they are. r²SCAN+rVV10 in our DFT code (PAW, 480 eV, dipole correction) relaxed up to 6 Å on each side of the interface, and the same atoms of each slab alone, for up to three pairs of endings. The values are those of the pair with the highest work of separation less the cost of its two cuts, which is the potential's less what the bare slabs gain in DFT.", "check_against_measurements": {"summary": "The works were compared with published values for 30 pairs. The 6 pairs of solid elements, whose values rest on estimated surface energies, were 0.27 J/m² off (root mean square), but the 24 of a metal on a carbide, nitride or boride, mostly measured as liquid drops and then raised by 28% (the median by which the solid metals' calculated surface energies exceed their liquids' measured surface tensions), were 1.3 J/m² too high on average, and their differences hardly beat predicting none (1.15 against 1.26 J/m²). The work functions of 41 faces, nearly all of elements, were 0.31 eV off, and 0.11 eV too low on average. Works between other compounds, and the distance, are unchecked. About a fifth of the library was added after this comparison: most of its magnets, ordered alloys and semimetals, every crystal of over 24 atoms, and those with Pr, Nd or a noble gas.", "properties": {"work of separation": {"bar": "missed, with an error in a change of 1.18 J/m², against a bar of 0.45 and 1.44 for predicting no change", "least_change_taken_as_resolved": "1.45 J/m²"}, "contact potential": {"bar": "missed, with an error in a change of 0.41 eV, against a bar of 0.30 and 0.82 for predicting no change", "least_change_taken_as_resolved": "0.45 eV"}}}, "warnings": ["r²SCAN often makes a magnetic metal's moments too large, as it may Co₂MnGa's.", "Only one relative direction of the two magnets' spins was tried, with their net moments parallel.", "Nothing tests how far the two crystals would react in time, or whether this interface could be grown. Other faces, endings or oxygen contents can give very different values."], "substrate": {"formula": "Co2MnGa", "space_group": "Fm-3m", "lattice_lengths_A": [5.66, 5.66, 5.66], "face": "(100)", "cells_in_the_ending": 1, "outer_planes_before_relaxing": "Co₂, MnGa at 1.4 Å, Co₂ at 2.8 Å", "on_the_relaxed_bare_face": "each element's outermost atom lies at a depth of 0.0 Å for Co, 1.5 Å for Ga and 1.6 Å for Mn", "bare_work_function_eV": 4.39}, "film": {"formula": "Co", "space_group": "P6_3/mmc", "lattice_lengths_A": [2.466, 2.466, 4.003], "face": "(10-10)", "cells_in_the_ending": 1, "outer_planes_before_relaxing": "Co, Co at 0.7 Å, Co at 2.1 Å, Co at 2.8 Å", "note": "The lattice lengths are the unstrained crystal's, and the bare levels the strained film's.", "bare_work_function_eV": 4.84}, "fit": "5 cells of Co(10-10) on 3 of Co₂MnGa(100), with [0001] along [011], in 48.1 Å² and 120 atoms; the film is strained by +0.0% and −2.6% in the plane and +1.5% along its normal", "values": {"work_of_separation_J_per_m2": 4.53, "shortest_distance_across_A": 2.17, "contact_potential_eV": 0.45}, "standard_errors": {}, "definitions": {"work_of_separation_J_per_m2": "The energy to part the interface into two relaxed slabs, with the film still strained.", "shortest_distance_across_A": "The shortest distance between an atom of the substrate and one of the film.", "contact_potential_eV": "The film's work function less the substrate's, on the bare faces that join."}, "search": ["the learned potential PET-MAD, with D3's dispersion, relaxed 32 placings of 2 pairs of endings, and has a work of separation of 3.87 J/m² for this one", "Co₂MnGa ends, before relaxing and in one cell of its face, in Co₂, MnGa at 1.4 Å, Co₂ at 2.8 Å", "Co ends, before relaxing and in one cell of its face, in Co, Co at 0.7 Å, Co at 2.1 Å, Co at 2.8 Å", "the potential has no spin, and was given Ni in place of Co and Cr in place of Mn", "in the search, magnetic Co₂MnGa kept its bulk's structure throughout", "in the search, ferromagnetic Co kept its bulk's structure throughout"], "other_endings": ["in the same DFT with Co₂MnGa ending in MnGa, Co₂ at 1.4 Å, MnGa at 2.8 Å, which ranks 1.80 J/m² behind: contact potential +1.01 eV and work of separation 2.81 J/m², with a bare work function of 3.83 eV for Co₂MnGa and Co–Ga nearest across (its joined cell's furthest atom, of Co, moved 0.25 Å; less sure, for an unsettled relaxation)"], "bonding": "shortest distance across 2.17 Å (Co–Co, the film's atom first); contacts within 1.17 times their covalent radii and 0.7 Å of both atoms' shortest: Co–Co 56.2 per nm² at 2.17–2.93 Å", "magnetism": ["bulk Co₂MnGa is ferromagnetic, with 0.8 µB on Co and 3.0 µB on Mn and 4.4 µB for each formula unit, which came lowest from 10 collinear starts in VASP's r²SCAN before it was relaxed, by 36 meV for each magnetic atom; longer and non-collinear orders weren't tried, and the real crystal's may differ", "in our DFT code's spheres, which differ from VASP's, its magnetic atoms nearest the interface have 1.8 to 1.9 µB on Co, against 1.9 µB on Co at the bare face; inside the slab they have 2.9 µB on Mn and 0.9 µB on Co", "with spins started as in the bulk, the joined cell has 185.8 µB, and its parts 185.1"], "moments_of_the_structures_atoms_bohr_magnetons": [3.71, -0.08, 1.15, 1.15, 2.93, -0.08, 0.92, 0.91, 2.93, -0.08, 0.91, 0.93, 2.94, -0.07, 1.11, 1.12, 3.28, -0.06, 1.91, 1.84, 3.71, -0.08, 1.15, 1.15, 2.93, -0.08, 0.91, 0.91, 2.93, -0.08, 0.91, 0.91, 2.91, -0.07, 1.08, 1.12, 3.28, -0.08, 1.89, 1.79, 3.71, -0.08, 1.15, 1.15, 2.93, -0.08, 0.92, 0.91, 2.93, -0.08, 0.93, 0.93, 2.94, -0.07, 1.11, 1.15, 3.33, -0.06, 1.86, 1.83, 2.05, 1.94, 1.91, 1.88, 1.86, 1.87, 1.88, 1.88, 1.87, 1.89, 1.92, 1.94, 2.05, 1.94, 1.91, 1.88, 1.86, 1.87, 1.88, 1.89, 1.9, 1.87, 1.93, 1.98, 2.05, 1.94, 1.91, 1.88, 1.86, 1.88, 1.88, 1.89, 1.9, 1.9, 1.92, 1.98, 2.05, 1.94, 1.91, 1.88, 1.86, 1.88, 1.86, 1.88, 1.87, 1.87, 1.94, 1.94, 2.05, 1.94, 1.91, 1.89, 1.86, 1.87, 1.86, 1.89, 1.86, 1.89, 1.94, 1.97], "structure": {"cell_A": [[4.002, 0.0, 0.0], [0.0, 12.006, 0.0], [0.0, 0.0, 40.32]], "symbols": "Mn Ga Co Co Mn Ga Co Co Mn Ga Co Co Mn Ga Co Co Mn Ga Co Co Mn Ga Co Co Mn Ga Co Co Mn Ga Co Co Mn Ga Co Co Mn Ga Co Co Mn Ga Co Co Mn Ga Co Co Mn Ga Co Co Mn Ga Co Co Mn Ga Co Co Co Co Co Co Co Co Co Co Co Co Co Co Co Co Co Co Co Co Co Co Co Co Co Co Co Co Co Co Co Co Co Co Co Co Co Co Co Co Co Co Co Co Co Co Co Co Co Co Co Co Co Co Co Co Co Co Co Co Co Co", "substrate_atoms": 60, "positions_from_the_learned_potential_A": [[2.0, 2.0, 7.08], [0.0, 0.0, 7.08], [4.0, 2.0, 8.5], [2.0, -0.0, 8.5], [0.0, 0.0, 9.91], [2.0, 2.0, 9.91], [2.0, -0.0, 11.33], [-0.0, 2.0, 11.33], [2.0, 2.0, 12.74], [0.0, 0.0, 12.74], [-0.0, 2.0, 14.16], [2.0, -0.0, 14.16], [0.0, 0.0, 15.57], [2.0, 2.0, 15.57], [2.0, -0.0, 16.99], [-0.0, 2.0, 16.99], [2.0, 2.0, 18.4], [0.0, 0.0, 18.4], [-0.0, 2.0, 19.82], [2.0, -0.0, 19.82], [2.0, 6.0, 7.08], [-0.0, 4.0, 7.08], [4.0, 6.0, 8.5], [2.0, 4.0, 8.5], [-0.0, 4.0, 9.91], [2.0, 6.0, 9.91], [2.0, 4.0, 11.33], [-0.0, 6.0, 11.33], [2.0, 6.0, 12.74], [-0.0, 4.0, 12.74], [-0.0, 6.0, 14.16], [2.0, 4.0, 14.16], [-0.0, 4.0, 15.57], [2.0, 6.0, 15.57], [2.0, 4.0, 16.99], [-0.0, 6.0, 16.99], [2.0, 6.0, 18.4], [-0.0, 4.0, 18.4], [-0.0, 6.0, 19.82], [2.0, 4.0, 19.82], [2.0, 10.01, 7.08], [-0.0, 8.0, 7.08], [4.0, 10.01, 8.5], [2.0, 8.0, 8.5], [-0.0, 8.0, 9.91], [2.0, 10.01, 9.91], [2.0, 8.0, 11.33], [-0.0, 10.01, 11.33], [2.0, 10.01, 12.74], [-0.0, 8.0, 12.74], [-0.0, 10.01, 14.16], [2.0, 8.0, 14.16], [-0.0, 8.0, 15.57], [2.0, 10.01, 15.57], [2.0, 8.0, 16.99], [-0.0, 10.01, 16.99], [2.0, 10.01, 18.4], [-0.0, 8.0, 18.4], [-0.0, 10.01, 19.82], [2.0, 8.0, 19.82], [1.01, 0.61, 33.24], [3.01, 11.41, 32.52], [1.01, 1.81, 31.07], [3.01, 0.61, 30.35], [1.01, 0.61, 28.9], [3.01, 11.41, 28.18], [1.01, 1.81, 26.74], [3.01, 0.61, 26.01], [1.01, 0.61, 24.57], [3.01, 11.41, 23.85], [1.01, 1.81, 22.4], [3.01, 0.61, 21.68], [1.01, 3.01, 33.24], [3.01, 1.81, 32.52], [1.01, 4.21, 31.07], [3.01, 3.01, 30.35], [1.01, 3.01, 28.9], [3.01, 1.81, 28.18], [1.01, 4.21, 26.74], [3.01, 3.01, 26.01], [1.01, 3.01, 24.57], [3.01, 1.81, 23.85], [1.01, 4.21, 22.4], [3.01, 3.01, 21.68], [1.01, 5.41, 33.24], [3.01, 4.21, 32.52], [1.01, 6.61, 31.07], [3.01, 5.41, 30.35], [1.01, 5.41, 28.9], [3.01, 4.21, 28.18], [1.01, 6.61, 26.74], [3.01, 5.41, 26.01], [1.01, 5.41, 24.57], [3.01, 4.21, 23.85], [1.01, 6.61, 22.4], [3.01, 5.41, 21.68], [1.01, 7.81, 33.24], [3.01, 6.61, 32.52], [1.01, 9.01, 31.07], [3.01, 7.81, 30.35], [1.01, 7.81, 28.9], [3.01, 6.61, 28.18], [1.01, 9.01, 26.74], [3.01, 7.81, 26.01], [1.01, 7.81, 24.57], [3.01, 6.61, 23.85], [1.01, 9.01, 22.4], [3.01, 7.81, 21.68], [1.01, 10.21, 33.24], [3.01, 9.01, 32.52], [1.01, 11.41, 31.07], [3.01, 10.21, 30.35], [1.01, 10.21, 28.9], [3.01, 9.01, 28.18], [1.01, 11.41, 26.74], [3.01, 10.21, 26.01], [1.01, 10.21, 24.57], [3.01, 9.01, 23.85], [1.01, 11.41, 22.4], [3.01, 10.21, 21.68]], "relaxed_positions_A": [[2.0, 2.0, 7.08], [0.0, 0.0, 7.08], [4.0, 2.0, 8.5], [2.0, 0.0, 8.5], [0.0, 0.0, 9.91], [2.0, 2.0, 9.91], [2.0, 0.0, 11.33], [0.0, 2.0, 11.33], [2.0, 2.0, 12.74], [0.0, 0.0, 12.74], [0.0, 2.0, 14.16], [2.0, 0.0, 14.16], [-0.02, -0.02, 15.58], [2.02, 1.99, 15.56], [1.94, -0.02, 17.02], [0.04, 1.98, 16.98], [2.07, 1.99, 18.38], [-0.16, 0.02, 18.4], [0.27, 2.27, 20.01], [1.44, 0.14, 20.1], [2.0, 6.0, 7.08], [0.0, 4.0, 7.08], [4.0, 6.0, 8.5], [2.0, 4.0, 8.5], [0.0, 4.0, 9.91], [2.0, 6.0, 9.91], [2.0, 4.0, 11.33], [0.0, 6.0, 11.33], [2.0, 6.0, 12.74], [0.0, 4.0, 12.74], [0.0, 6.0, 14.16], [2.0, 4.0, 14.16], [0.02, 4.0, 15.55], [2.02, 6.02, 15.56], [2.03, 4.01, 16.95], [0.05, 6.03, 16.98], [2.08, 6.02, 18.39], [0.01, 4.0, 18.27], [0.27, 5.73, 20.01], [2.01, 4.01, 19.79], [2.0, 10.01, 7.08], [0.0, 8.0, 7.08], [4.0, 10.01, 8.5], [2.0, 8.0, 8.5], [0.0, 8.0, 9.91], [2.0, 10.01, 9.91], [2.0, 8.0, 11.33], [0.0, 10.01, 11.33], [2.0, 10.01, 12.74], [0.0, 8.0, 12.74], [0.0, 10.01, 14.16], [2.0, 8.0, 14.16], [-0.02, 8.02, 15.58], [2.01, 10.01, 15.58], [1.94, 8.03, 17.02], [0.04, 10.01, 17.05], [2.09, 10.01, 18.52], [-0.16, 7.99, 18.4], [0.31, 10.01, 20.07], [1.44, 7.88, 20.1], [0.83, 0.45, 33.07], [2.84, 11.26, 32.34], [0.83, 1.65, 30.9], [2.84, 0.45, 30.18], [0.83, 0.45, 28.73], [2.84, 11.26, 28.01], [0.83, 1.66, 26.59], [2.84, 0.45, 25.84], [0.83, 0.44, 24.47], [2.84, 11.24, 23.67], [0.88, 1.59, 22.3], [3.09, 0.38, 21.49], [0.83, 2.85, 33.07], [2.84, 1.65, 32.34], [0.83, 4.05, 30.9], [2.84, 2.85, 30.18], [0.83, 2.85, 28.73], [2.84, 1.65, 28.01], [0.83, 4.05, 26.58], [2.83, 2.85, 25.82], [0.83, 2.86, 24.39], [2.86, 1.62, 23.7], [0.71, 4.02, 22.08], [2.7, 2.76, 21.58], [0.83, 5.25, 33.07], [2.84, 4.05, 32.34], [0.83, 6.45, 30.9], [2.84, 5.25, 30.18], [0.83, 5.25, 28.73], [2.84, 4.05, 28.01], [0.83, 6.44, 26.59], [2.83, 5.25, 25.82], [0.82, 5.23, 24.39], [2.78, 4.05, 23.64], [0.86, 6.45, 22.29], [2.68, 5.31, 21.56], [0.83, 7.66, 33.07], [2.84, 6.45, 32.34], [0.83, 8.86, 30.9], [2.84, 7.66, 30.18], [0.83, 7.66, 28.73], [2.84, 6.45, 28.01], [0.84, 8.85, 26.61], [2.83, 7.66, 25.84], [0.83, 7.65, 24.46], [2.85, 6.48, 23.68], [0.85, 8.85, 22.33], [3.1, 7.69, 21.47], [0.83, 10.06, 33.07], [2.84, 8.86, 32.34], [0.83, 11.26, 30.9], [2.84, 10.06, 30.18], [0.83, 10.06, 28.73], [2.84, 8.86, 28.01], [0.84, 11.26, 26.61], [2.84, 10.06, 25.84], [0.84, 10.05, 24.48], [2.84, 8.87, 23.66], [0.84, 11.2, 22.33], [2.56, 10.04, 21.38]], "largest_force_eV_per_A": 0.068}, "run_times": ["structure search with the learned potential PET-MAD and D3 (120 atoms): 102 s on 16 vCPUs (AMD EPYC).", "r²SCAN+rVV10 relaxation of a slab in our DFT code, 8 runs (60 to 120 atoms): 97 to 4,545 s each on 16 vCPUs (AMD EPYC).", "r²SCAN+rVV10 single point of a slab in our DFT code, 2 runs (120 atoms): 728 to 1,497 s each on 60 vCPUs (AMD EPYC, Intel Xeon).", "r²SCAN+rVV10 single point of a slab in our DFT code, 3 runs (60 atoms): 57 to 304 s each on 16 vCPUs (AMD EPYC)."]}